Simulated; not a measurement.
{"formula": "Co3AsO8", "space_group": "C2/m", "property": "magnetic ground state among collinear orders", "method": {"name": "r²SCAN+U (U = 2.3 eV on Co)", "program": "dft", "known_error": "On oxides and halides with a U in our tests, it told rightly whether a magnet has a net moment or is an antiferromagnet in 158 of 184, missed measured ordered moments by 0.3 μB on average, and gave an order to 10 of 11 that really have none. Its competing phases and elements may have used one too. Put on one zero, their energies agreed within 0.13 meV per atom in nine of ten, but about one magnetic run in fifty ended in another state."}, "notes": ["The moments are spins alone, and a site's is that within a sphere whose radius is about 0.4 of its atom's shortest bond.", "A label such as Co2 counts that element's sites, in the structure's order.", "In our tests on oxides, the gap in r²SCAN with a U missed measured ones by 0.5 eV on average, and was about as often too wide as too narrow.", "With a U, an order of the d orbitals can distort a crystal far more than it really does."], "caution": "Some of these results are doubtful; see the notes after them.", "values": {"magnetic_order": "antiferromagnetic", "kind_of_order_is_decided_in_this_method": true, "net_moment_μB_per_formula_unit": 0.0, "site_moments_μB": {"Co2": [1.03, -1.03]}, "list_of_orders": [{"order": "the ground state's order (spins opposed in all of the Co2–Co2 pairs at 2.81 Å and none at 4.82 Å)", "energy_meV_per_magnetic_atom": -5.4}, {"order": "spins opposed in all of the Co2–Co2 pairs at 2.81 Å and half at 4.82 Å", "energy_meV_per_magnetic_atom": -5.2}, {"order": "spins opposed in all of the Co2–Co2 pairs at 2.81 Å and all at 4.82 Å", "energy_meV_per_magnetic_atom": -4.1}, {"order": "spins opposed in half of the Co2–Co2 pairs at 2.81 Å and half at 4.82 Å", "energy_meV_per_magnetic_atom": -2.9}, {"order": "parallel spins", "energy_meV_per_magnetic_atom": 0}]}, "structure": {"cell": {"a": 9.64, "b": 5.616, "c": 5.621, "beta": 125.65}, "sites": [["Co", "2a", 0, 0, 0], ["Co", "4e", 0.25, 0.25, 0], ["As", "2c", 0, 0, 0.5], ["O", "4i", 0.2351, 0, 0.7544], ["O", "4i", 0.2412, 0, 0.2043], ["O", "8j", 0.012, 0.2224, 0.7547]], "relaxed_in": "r²SCAN+U (U = 2.3 eV on Co)", "starting_structure": "a calculated one, made by putting other elements into a structure from the Materials Project or the Crystallography Open Database and relaxing it with the learned potential PET-OMat"}, "ground_state": {"method": "r²SCAN+U", "program": "dft", "energy_above_hull_meV_per_atom": 139}, "notes_on_the_results": {"notes": ["By their coarse meshes of k-points, the list's energies can be several meV off.", "The crystal's relaxation began in space group R-3m with 12 atoms in the primitive cell, and didn't keep that symmetry.", "Spins are opposed in all of the Co2–Co2 pairs at 2.81 Å. The spins form alternating (010) layers, 2.8 Å apart.", "This is the lowest state found from 15 collinear starts. The list's distances and energies, per magnetic atom, are from rougher runs with fewer k-points, on the structure relaxed from parallel spins. With the two compared states relaxed and with the full k-points, this state lies 5.6 meV per magnetic atom below parallel spins. The list leaves out further states, from −1.6 up. The atoms that count as magnetic here are 2/3 of the Co.", "The electrons with a U may settle in several states, and this is the lowest that a search found in this cell. The orbitals with a U have less symmetry than the starting structure, and the atoms were free to follow. A run that starts from free atoms' orbitals, with high parallel spins, ends instead in a metal with moments of 2.6 μB. That lies 264 meV per atom above the lowest state that a search of the orbitals finds, with both on a starting guess that a learned potential had relaxed and DFT hadn't."]}}